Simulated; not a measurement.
{"material": "amorphous Si₀.₉P₀.₁O₂.₀₅ on 4H-SiC", "family": "amorphous insulators on GaN and silicon carbide", "design": {"channel": "4H-SiC", "host": "Si", "guest": "P", "share": 0.1, "nitrogen": 0}, "what": "one periodic stack of amorphous Si₀.₉P₀.₁O₂.₀₅ and 4H-SiC(0001), with two interfaces", "formula": "C120H24O84P4Si151", "method": "Quenched from the melt with the learned potential PET-MAD, and partly relaxed in r²SCAN with the channel's inner planes held. The barriers use this stack's line-up, HSE06 edges for the channel, and dielectric-dependent PBE0 edges for the vibrating glass. The channel is two mirrored halves, whose backs are capped with hydrogen and face each other across a gap.", "check_against_measurements": {"summary": "Barriers for holes were compared with 18 photoemission values from three groups, mostly of simple oxides on GaN. A change of insulator within one group's values was 0.63 eV off, against 1.03 eV for predicting no change, but among the metal oxides alone it was hardly better than predicting no change. Barriers for electrons failed the same check (1.6 eV off, no better than no change), and oxynitrides, the interface's own dipole and the other properties are unchecked.", "properties": {"barrier for holes": {"bar": "missed, with an error in a change of 0.63 eV, where 0.5 was allowed and predicting no change gives 1.03", "least_change_taken_as_resolved": "0.65 eV"}}, "failed": {"barrier for electrons": "an error in a change of 1.63 eV, against a bar of 0.50 and 1.60 for predicting no change"}}, "known_limit": "Against 12 measured cases on GaN and SiC, ten of this method's conduction edges were within about 0.8 eV, as often high as low. MgO's was about 3 eV too low, and that of an oxide of Al and Ti 1.5 eV too high. So a change in the barrier for electrons between insulators was no better than predicting none.", "caveats": ["By our own rule, a cell is partly crystallised if its cations' strongest Bragg peak is over half a perfect crystal's. Glassy ones have 0.15 to 0.4 of it, and some lie between.", "The hybrid's gaps of these glasses can miss those of real films by about 2 eV either way. Silica's is 9.9 eV against a measured 8.9 (Afanas'ev and Stesmans, 2000), and MgO's barriers on GaN are 2.3 eV for holes and 0.1 for electrons, against a measured 1.2 and 2.8 (Supardan and colleagues, 2019)."], "against_photoemission": "This very pair wasn't compared. In the check's SiO₂ on 4H-SiC, the insulator's conduction edge over the channel's valence edge is 0.13 eV above one group's measured value, and the barrier for holes is 0.88 eV above one group's measured value. This design may miss by another amount.", "quench_ps": 13.8, "partly_crystallised": false, "strongest_bragg_peak_of_the_cations": 0.224, "barriers_ev": {"electrons": 3.258, "holes": 3.317}, "r2scan_gap_at_one_k_point_ev": 3.036, "largest_force_left_ev_angstrom": 0.038, "structure_from_learned_potential": {"lattice_angstrom": [[9.228, 5.328, 0.0], [-9.228, 5.328, 0.0], [0.0, 0.0, 46.579]], "sites_fractional": [["Si", 0.0047, 0.5087, 0.5894], ["Si", 0.1659, 0.8346, 0.5889], ["Si", 0.993, 0.0049, 0.5886], ["Si", 0.1735, 0.3372, 0.5883], ["Si", 0.3383, 0.6699, 0.5893], ["Si", 0.3222, 0.1628, 0.5888], ["Si", 0.503, 0.5051, 0.5867], ["Si", 0.6686, 0.8364, 0.5867], ["Si", 0.5082, 0.0062, 0.5899], ["Si", 0.6598, 0.3376, 0.5886], ["Si", 0.8335, 0.6705, 0.5873], ["Si", 0.8329, 0.1791, 0.5875], ["C", 0.1707, 0.671, 0.5751], ["C", 0.3357, 0.0018, 0.577], ["C", 0.1614, 0.1666, 0.5743], ["C", 0.336, 0.5048, 0.5746], ["C", 0.5012, 0.8371, 0.5754], ["C", 0.4925, 0.332, 0.5748], ["C", 0.6686, 0.6703, 0.5734], ["C", 0.831, 0.0079, 0.5743], ["C", 0.6649, 0.1737, 0.5744], ["C", 0.8331, 0.5015, 0.5756], ["C", 0.0007, 0.8393, 0.5754], ["C", 0.0056, 0.341, 0.5762], ["Si", 0.1676, 0.6673, 0.5346], ["Si", 0.3341, 0.0003, 0.5351], ["Si", 0.1655, 0.1664, 0.5341], ["Si", 0.3336, 0.5009, 0.5342], ["Si", 0.4997, 0.834, 0.5345], ["Si", 0.4983, 0.3325, 0.5343], ["Si", 0.667, 0.6672, 0.5335], ["Si", 0.8331, 0.0016, 0.534], ["Si", 0.6658, 0.1677, 0.5342], ["Si", 0.8333, 0.4998, 0.5346], ["Si", 0.0003, 0.8347, 0.5345], ["Si", 0.0013, 0.3349, 0.5347], ["C", 0.1667, 0.5, 0.5209], ["C", 0.3333, 0.8333, 0.5209], ["C", 0.1667, 1.0, 0.5209], ["C", 0.3333, 0.3333, 0.5209], ["C", 0.5, 0.6667, 0.5209], ["C", 0.5, 0.1667, 0.5209], ["C", 0.6667, 0.5, 0.5209], ["C", 0.8333, 0.8333, 0.5209], ["C", 0.6667, 1.0, 0.5209], ["C", 0.8333, 0.3333, 0.5209], ["C", 0.0, 0.6667, 0.5209], ["C", 0.0, 0.1667, 0.5209], ["Si", 0.1667, 0.5, 0.4802], ["Si", 0.3333, 0.8333, 0.4802], ["Si", 0.1667, 1.0, 0.4802], ["Si", 0.3333, 0.3333, 0.4802], ["Si", 0.5, 0.6667, 0.4802], ["Si", 0.5, 0.1667, 0.4802], ["Si", 0.6667, 0.5, 0.4802], ["Si", 0.8333, 0.8333, 0.4802], ["Si", 0.6667, 1.0, 0.4802], ["Si", 0.8333, 0.3333, 0.4802], ["Si", 0.0, 0.6667, 0.4802], ["Si", 0.0, 0.1667, 0.4802], ["C", 0.1667, 0.6667, 0.4667], ["C", 0.3333, 0.0, 0.4667], ["C", 0.1667, 0.1667, 0.4667], ["C", 0.3333, 0.5, 0.4667], ["C", 0.5, 0.8333, 0.4667], ["C", 0.5, 0.3333, 0.4667], ["C", 0.6667, 0.6667, 0.4667], ["C", 0.8333, 0.0, 0.4667], ["C", 0.6667, 0.1667, 0.4667], ["C", 0.8333, 0.5, 0.4667], ["C", 0.0, 0.8333, 0.4667], ["C", 0.0, 0.3333, 0.4667], ["Si", 0.1667, 0.6667, 0.4262], ["Si", 0.3333, 0.0, 0.4262], ["Si", 0.1667, 0.1667, 0.4262], ["Si", 0.3333, 0.5, 0.4262], ["Si", 0.5, 0.8333, 0.4262], ["Si", 0.5, 0.3333, 0.4262], ["Si", 0.6667, 0.6667, 0.4262], ["Si", 0.8333, 0.0, 0.4262], ["Si", 0.6667, 0.1667, 0.4262], ["Si", 0.8333, 0.5, 0.4262], ["Si", 0.0, 0.8333, 0.4262], ["Si", 0.0, 0.3333, 0.4262], ["C", 1.0, 0.5, 0.4128], ["C", 0.1667, 0.8333, 0.4128], ["C", 0.0, 0.0, 0.4128], ["C", 0.1667, 0.3333, 0.4128], ["C", 0.3333, 0.6667, 0.4128], ["C", 0.3333, 0.1667, 0.4128], ["C", 0.5, 0.5, 0.4128], ["C", 0.6667, 0.8333, 0.4128], ["C", 0.5, 1.0, 0.4128], ["C", 0.6667, 0.3333, 0.4128], ["C", 0.8333, 0.6667, 0.4128], ["C", 0.8333, 0.1667, 0.4128], ["Si", 1.0, 0.5, 0.3721], ["Si", 0.1667, 0.8333, 0.3721], ["Si", 0.0, 0.0, 0.3721], ["Si", 0.1667, 0.3333, 0.3721], ["Si", 0.3333, 0.6667, 0.3721], ["Si", 0.3333, 0.1667, 0.3721], ["Si", 0.5, 0.5, 0.3721], ["Si", 0.6667, 0.8333, 0.3721], ["Si", 0.5, 1.0, 0.3721], ["Si", 0.6667, 0.3333, 0.3721], ["Si", 0.8333, 0.6667, 0.3721], ["Si", 0.8333, 0.1667, 0.3721], ["C", 0.1667, 0.6667, 0.3586], ["C", 0.3333, 0.0, 0.3586], ["C", 0.1667, 0.1667, 0.3586], ["C", 0.3333, 0.5, 0.3586], ["C", 0.5, 0.8333, 0.3586], ["C", 0.5, 0.3333, 0.3586], ["C", 0.6667, 0.6667, 0.3586], ["C", 0.8333, 0.0, 0.3586], ["C", 0.6667, 0.1667, 0.3586], ["C", 0.8333, 0.5, 0.3586], ["C", 0.0, 0.8333, 0.3586], ["C", 0.0, 0.3333, 0.3586], ["H", 0.1667, 0.6667, 0.3356], ["H", 0.3333, 0.0, 0.3356], ["H", 0.1667, 0.1667, 0.3356], ["H", 0.3333, 0.5, 0.3356], ["H", 0.5, 0.8333, 0.3356], ["H", 0.5, 0.3333, 0.3356], ["H", 0.6667, 0.6667, 0.3356], ["H", 0.8333, 0.0, 0.3356], ["H", 0.6667, 0.1667, 0.3356], ["H", 0.8333, 0.5, 0.3356], ["H", 0.0, 0.8333, 0.3356], ["H", 0.0, 0.3333, 0.3356], ["Si", 0.0079, 0.509, 0.998], ["Si", 0.1679, 0.8375, 0.0047], ["Si", 0.9991, 0.9987, 0.002], ["Si", 0.1683, 0.3243, 0.9979], ["Si", 0.3299, 0.6691, 0.0005], ["Si", 0.3367, 0.1663, 0.0023], ["Si", 0.4996, 0.5023, 0.999], ["Si", 0.6655, 0.8355, 0.9996], ["Si", 0.5021, 0.9959, 0.0005], ["Si", 0.6588, 0.3247, 0.9974], ["Si", 0.8364, 0.6678, 0.9985], ["Si", 0.8375, 0.1723, 0.9995], ["C", 0.1663, 0.6679, 0.0155], ["C", 0.3393, 0.002, 0.015], ["C", 0.1681, 0.1641, 0.0146], ["C", 0.3308, 0.4988, 0.0116], ["C", 0.4991, 0.8303, 0.0142], ["C", 0.5024, 0.3371, 0.0134], ["C", 0.6688, 0.6686, 0.0119], ["C", 0.8323, 0.0022, 0.0134], ["C", 0.6674, 0.1661, 0.0129], ["C", 0.8318, 0.496, 0.0102], ["C", 0.9968, 0.8319, 0.0148], ["C", 0.0065, 0.3383, 0.0115], ["Si", 0.1664, 0.6659, 0.055], ["Si", 0.3351, 0.0006, 0.055], ["Si", 0.1669, 0.1667, 0.0546], ["Si", 0.3324, 0.4993, 0.0533], ["Si", 0.4998, 0.8328, 0.0544], ["Si", 0.5011, 0.3346, 0.054], ["Si", 0.6672, 0.667, 0.0534], ["Si", 0.8326, 0.0005, 0.054], ["Si", 0.6669, 0.1669, 0.0537], ["Si", 0.8328, 0.4988, 0.0528], ["Si", 0.9985, 0.8326, 0.0548], ["Si", 0.0017, 0.3348, 0.0532], ["C", 0.1667, 0.5, 0.0675], ["C", 0.3333, 0.8333, 0.0675], ["C", 0.1667, 1.0, 0.0675], ["C", 0.3333, 0.3333, 0.0675], ["C", 0.5, 0.6667, 0.0675], ["C", 0.5, 0.1667, 0.0675], ["C", 0.6667, 0.5, 0.0675], ["C", 0.8333, 0.8333, 0.0675], ["C", 0.6667, 1.0, 0.0675], ["C", 0.8333, 0.3333, 0.0675], ["C", 0.0, 0.6667, 0.0675], ["C", 0.0, 0.1667, 0.0675], ["Si", 0.1667, 0.5, 0.1081], ["Si", 0.3333, 0.8333, 0.1081], ["Si", 0.1667, 1.0, 0.1081], ["Si", 0.3333, 0.3333, 0.1081], ["Si", 0.5, 0.6667, 0.1081], ["Si", 0.5, 0.1667, 0.1081], ["Si", 0.6667, 0.5, 0.1081], ["Si", 0.8333, 0.8333, 0.1081], ["Si", 0.6667, 1.0, 0.1081], ["Si", 0.8333, 0.3333, 0.1081], ["Si", 0.0, 0.6667, 0.1081], ["Si", 0.0, 0.1667, 0.1081], ["C", 0.1667, 0.6667, 0.1217], ["C", 0.3333, 0.0, 0.1217], ["C", 0.1667, 0.1667, 0.1217], ["C", 0.3333, 0.5, 0.1217], ["C", 0.5, 0.8333, 0.1217], ["C", 0.5, 0.3333, 0.1217], ["C", 0.6667, 0.6667, 0.1217], ["C", 0.8333, 0.0, 0.1217], ["C", 0.6667, 0.1667, 0.1217], ["C", 0.8333, 0.5, 0.1217], ["C", 0.0, 0.8333, 0.1217], ["C", 0.0, 0.3333, 0.1217], ["Si", 0.1667, 0.6667, 0.1622], ["Si", 0.3333, 0.0, 0.1622], ["Si", 0.1667, 0.1667, 0.1622], ["Si", 0.3333, 0.5, 0.1622], ["Si", 0.5, 0.8333, 0.1622], ["Si", 0.5, 0.3333, 0.1622], ["Si", 0.6667, 0.6667, 0.1622], ["Si", 0.8333, 0.0, 0.1622], ["Si", 0.6667, 0.1667, 0.1622], ["Si", 0.8333, 0.5, 0.1622], ["Si", 0.0, 0.8333, 0.1622], ["Si", 0.0, 0.3333, 0.1622], ["C", 1.0, 0.5, 0.1756], ["C", 0.1667, 0.8333, 0.1756], ["C", 0.0, 0.0, 0.1756], ["C", 0.1667, 0.3333, 0.1756], ["C", 0.3333, 0.6667, 0.1756], ["C", 0.3333, 0.1667, 0.1756], ["C", 0.5, 0.5, 0.1756], ["C", 0.6667, 0.8333, 0.1756], ["C", 0.5, 1.0, 0.1756], ["C", 0.6667, 0.3333, 0.1756], ["C", 0.8333, 0.6667, 0.1756], ["C", 0.8333, 0.1667, 0.1756], ["Si", 1.0, 0.5, 0.2162], ["Si", 0.1667, 0.8333, 0.2162], ["Si", 0.0, 0.0, 0.2162], ["Si", 0.1667, 0.3333, 0.2162], ["Si", 0.3333, 0.6667, 0.2162], ["Si", 0.3333, 0.1667, 0.2162], ["Si", 0.5, 0.5, 0.2162], ["Si", 0.6667, 0.8333, 0.2162], ["Si", 0.5, 1.0, 0.2162], ["Si", 0.6667, 0.3333, 0.2162], ["Si", 0.8333, 0.6667, 0.2162], ["Si", 0.8333, 0.1667, 0.2162], ["C", 0.1667, 0.6667, 0.2298], ["C", 0.3333, 0.0, 0.2298], ["C", 0.1667, 0.1667, 0.2298], ["C", 0.3333, 0.5, 0.2298], ["C", 0.5, 0.8333, 0.2298], ["C", 0.5, 0.3333, 0.2298], ["C", 0.6667, 0.6667, 0.2298], ["C", 0.8333, 0.0, 0.2298], ["C", 0.6667, 0.1667, 0.2298], ["C", 0.8333, 0.5, 0.2298], ["C", 0.0, 0.8333, 0.2298], ["C", 0.0, 0.3333, 0.2298], ["H", 0.1667, 0.6667, 0.2527], ["H", 0.3333, 0.0, 0.2527], ["H", 0.1667, 0.1667, 0.2527], ["H", 0.3333, 0.5, 0.2527], ["H", 0.5, 0.8333, 0.2527], ["H", 0.5, 0.3333, 0.2527], ["H", 0.6667, 0.6667, 0.2527], ["H", 0.8333, 0.0, 0.2527], ["H", 0.6667, 0.1667, 0.2527], ["H", 0.8333, 0.5, 0.2527], ["H", 0.0, 0.8333, 0.2527], ["H", 0.0, 0.3333, 0.2527], ["O", 0.6848, 0.5298, 0.6667], ["O", 0.0983, 0.3628, 0.7188], ["O", 0.2037, 0.7946, 0.9221], ["O", 0.5433, 0.8126, 0.7835], ["O", 0.7494, 0.4379, 0.8176], ["O", 0.1889, 0.9069, 0.8013], ["O", 0.2909, 0.5044, 0.6734], ["O", 0.6231, 0.2896, 0.9622], ["O", 0.9694, 0.2661, 0.8271], ["Si", 0.8333, 0.6557, 0.9291], ["Si", 0.8558, 0.1751, 0.9303], ["O", 0.8323, 0.671, 0.6219], ["O", 0.1771, 0.066, 0.9265], ["O", 0.3501, 0.6742, 0.8709], ["O", 0.8362, 0.548, 0.7678], ["P", 0.6884, 0.3232, 0.8425], ["O", 0.3475, 0.1641, 0.9678], ["Si", 0.8069, 0.1307, 0.8262], ["Si", 0.139, 0.3667, 0.6842], ["O", 0.8491, 0.1923, 0.965], ["O", 0.5736, 0.4974, 0.7881], ["O", 0.5888, 0.0052, 0.7108], ["P", 0.9921, 0.821, 0.8793], ["Si", 0.6424, 0.1722, 0.7047], ["Si", 0.5529, 0.8414, 0.7069], ["O", 0.3857, 0.3056, 0.7517], ["O", 0.8221, 0.2055, 0.6219], ["O", 0.2889, 0.7697, 0.7733], ["O", 0.817, 0.3871, 0.8644], ["Si", 0.4575, 0.2003, 0.7506], ["O", 0.7867, 0.0388, 0.7972], ["Si", 0.2392, 0.9638, 0.9142], ["O", 0.8743, 0.308, 0.9122], ["O", 0.8333, 0.8222, 0.6658], ["Si", 0.6895, 0.4406, 0.7857], ["O", 0.8606, 0.5324, 0.9165], ["O", 0.1678, 0.2841, 0.9633], ["O", 0.764, 0.0256, 0.6605], ["Si", 0.4623, 0.4762, 0.7618], ["O", 0.8011, 0.2757, 0.7186], ["O", 0.5986, 0.2769, 0.772], ["O", 0.9187, 0.9034, 0.8662], ["Si", 0.6915, 0.1122, 0.6447], ["O", 0.1461, 0.2258, 0.6719], ["O", 0.4752, 0.8038, 0.9194], ["Si", 0.3448, 0.6626, 0.6593], ["O", 0.2813, 0.1442, 0.6235], ["O", 0.548, 0.287, 0.8542], ["O", 0.4911, 0.5058, 0.9642], ["Si", 0.4022, 0.7165, 0.7639], ["O", 0.6828, 0.8353, 0.6214], ["P", 0.1381, 0.3643, 0.8283], ["O", 0.9971, 0.0008, 0.9674], ["O", 0.6521, 0.8434, 0.9645], ["Si", 0.9652, 0.3971, 0.7109], ["O", 0.344, 0.0245, 0.7567], ["Si", 0.727, 0.733, 0.7357], ["O", 0.5772, 0.5781, 0.7369], ["Si", 0.0913, 0.679, 0.6453], ["O", 0.0423, 0.5549, 0.9631], ["O", 0.6287, 0.7677, 0.8776], ["O", 0.4174, 0.5435, 0.9094], ["O", 0.6947, 0.1911, 0.8283], ["Si", 0.8297, 0.675, 0.6567], ["O", 0.7207, 0.7986, 0.8235], ["Si", 0.1932, 0.5393, 0.8642], ["O", 0.0218, 0.5356, 0.6243], ["O", 0.9928, 0.5497, 0.7238], ["O", 0.1603, 0.9287, 0.8819], ["O", 0.078, 0.5349, 0.8867], ["Si", 0.9462, 0.6486, 0.7424], ["O", 0.5214, 0.5119, 0.6215], ["Si", 0.4704, 0.2114, 0.9428], ["O", 0.8521, 0.677, 0.9636], ["O", 0.777, 0.8142, 0.767], ["O", 0.3601, 0.5475, 0.768], ["O", 0.6729, 0.6186, 0.9217], ["O", 0.4128, 0.0708, 0.9211], ["O", 0.4167, 0.3253, 0.6606], ["O", 0.4936, 0.7776, 0.6749], ["Si", 0.8166, 0.9277, 0.6434], ["O", 1.0, 0.3908, 0.6761], ["P", 0.2282, 0.8789, 0.7731], ["O", 0.7022, 0.0364, 0.9229], ["Si", 0.7081, 0.8635, 0.7925], ["O", 0.9721, 0.6742, 0.6672], ["O", 0.6973, 0.8345, 0.7144], ["Si", 0.7564, 0.868, 0.8555], ["O", 0.7745, 0.0278, 0.8539], ["O", 0.1799, 0.3759, 0.8618], ["O", 0.6363, 0.3437, 0.6238], ["O", 0.171, 0.8395, 0.9702], ["Si", 0.4739, 0.7004, 0.894], ["Si", 0.5666, 0.4224, 0.6437], ["O", 0.1578, 0.5254, 0.829], ["O", 0.5102, 0.9842, 0.9653], ["Si", 0.1829, 0.7136, 0.9529], ["Si", 0.581, 0.9147, 0.9432], ["O", 0.6547, 0.1935, 0.6698], ["O", 0.4266, 0.7476, 0.7298], ["O", 0.203, 0.3377, 0.6228], ["O", 0.9865, 0.1464, 0.9223], ["O", 0.9663, 0.0081, 0.6238], ["O", 0.3546, 0.6668, 0.6243], ["O", 0.2206, 0.7024, 0.6662], ["O", 0.3149, 0.69, 0.9655], ["O", 0.4763, 0.3369, 0.9227], ["O", 0.8563, 0.7078, 0.724], ["Si", 0.51, 0.4981, 0.9298], ["Si", 0.0921, 0.1286, 0.9445], ["O", 0.9488, 0.6829, 0.8652], ["O", 0.0957, 0.7971, 0.7516], ["O", 0.5443, 0.0187, 0.6249], ["O", 0.217, 0.3274, 0.8079], ["Si", 0.258, 0.2545, 0.6451], ["Si", 0.9065, 0.4487, 0.894], ["O", 0.1546, 0.8195, 0.6238], ["O", 0.9432, 0.8057, 0.9123], ["O", 0.5244, 0.2075, 0.7186]]}, "structure_after_r2scan": {"lattice_angstrom": [[9.228, 5.328, 0.0], [-9.228, 5.328, 0.0], [0.0, 0.0, 46.579]], "sites_fractional": [["Si", 0.0041, 0.5063, 0.5893], ["Si", 0.1656, 0.8325, 0.589], ["Si", 0.9928, 0.0027, 0.5885], ["Si", 0.173, 0.3348, 0.5882], ["Si", 0.3372, 0.6672, 0.5891], ["Si", 0.3225, 0.161, 0.5886], ["Si", 0.5024, 0.5029, 0.5867], ["Si", 0.6683, 0.8339, 0.5867], ["Si", 0.5077, 0.0036, 0.5899], ["Si", 0.6594, 0.3353, 0.5887], ["Si", 0.833, 0.6682, 0.5872], ["Si", 0.8322, 0.1764, 0.5877], ["C", 0.1702, 0.6692, 0.5751], ["C", 0.3354, 0.9998, 0.5771], ["C", 0.1612, 0.1647, 0.5742], ["C", 0.3354, 0.5026, 0.5746], ["C", 0.5007, 0.8348, 0.5755], ["C", 0.4926, 0.3304, 0.5747], ["C", 0.6681, 0.6682, 0.5734], ["C", 0.8306, 0.0059, 0.5743], ["C", 0.6647, 0.1718, 0.5745], ["C", 0.8327, 0.4996, 0.5756], ["C", 0.0003, 0.8372, 0.5754], ["C", 0.0049, 0.3387, 0.5763], ["Si", 0.1676, 0.667, 0.5346], ["Si", 0.3341, 0.9999, 0.5351], ["Si", 0.1653, 0.166, 0.5341], ["Si", 0.3336, 0.5005, 0.5342], ["Si", 0.4997, 0.8336, 0.5346], ["Si", 0.4982, 0.3321, 0.5343], ["Si", 0.6669, 0.6668, 0.5337], ["Si", 0.833, 0.0014, 0.5341], ["Si", 0.6658, 0.1674, 0.5343], ["Si", 0.8331, 0.4993, 0.5347], ["Si", 0.0002, 0.8344, 0.5346], ["Si", 0.0012, 0.3345, 0.5348], ["C", 0.1667, 0.5, 0.5209], ["C", 0.3333, 0.8333, 0.5209], ["C", 0.1667, 1.0, 0.5209], ["C", 0.3333, 0.3333, 0.5209], ["C", 0.5, 0.6667, 0.5209], ["C", 0.5, 0.1667, 0.5209], ["C", 0.6667, 0.5, 0.5209], ["C", 0.8333, 0.8333, 0.5209], ["C", 0.6667, 1.0, 0.5209], ["C", 0.8333, 0.3333, 0.5209], ["C", 0.0, 0.6667, 0.5209], ["C", 0.0, 0.1667, 0.5209], ["Si", 0.1667, 0.5, 0.4802], ["Si", 0.3333, 0.8333, 0.4802], ["Si", 0.1667, 1.0, 0.4802], ["Si", 0.3333, 0.3333, 0.4802], ["Si", 0.5, 0.6667, 0.4802], ["Si", 0.5, 0.1667, 0.4802], ["Si", 0.6667, 0.5, 0.4802], ["Si", 0.8333, 0.8333, 0.4802], ["Si", 0.6667, 1.0, 0.4802], ["Si", 0.8333, 0.3333, 0.4802], ["Si", 0.0, 0.6667, 0.4802], ["Si", 0.0, 0.1667, 0.4802], ["C", 0.1667, 0.6667, 0.4667], ["C", 0.3333, 0.0, 0.4667], ["C", 0.1667, 0.1667, 0.4667], ["C", 0.3333, 0.5, 0.4667], ["C", 0.5, 0.8333, 0.4667], ["C", 0.5, 0.3333, 0.4667], ["C", 0.6667, 0.6667, 0.4667], ["C", 0.8333, 0.0, 0.4667], ["C", 0.6667, 0.1667, 0.4667], ["C", 0.8333, 0.5, 0.4667], ["C", 0.0, 0.8333, 0.4667], ["C", 0.0, 0.3333, 0.4667], ["Si", 0.1667, 0.6667, 0.4262], ["Si", 0.3333, 0.0, 0.4262], ["Si", 0.1667, 0.1667, 0.4262], ["Si", 0.3333, 0.5, 0.4262], ["Si", 0.5, 0.8333, 0.4262], ["Si", 0.5, 0.3333, 0.4262], ["Si", 0.6667, 0.6667, 0.4262], ["Si", 0.8333, 0.0, 0.4262], ["Si", 0.6667, 0.1667, 0.4262], ["Si", 0.8333, 0.5, 0.4262], ["Si", 0.0, 0.8333, 0.4262], ["Si", 0.0, 0.3333, 0.4262], ["C", 1.0, 0.5, 0.4128], ["C", 0.1667, 0.8333, 0.4128], ["C", 0.0, 0.0, 0.4128], ["C", 0.1667, 0.3333, 0.4128], ["C", 0.3333, 0.6667, 0.4128], ["C", 0.3333, 0.1667, 0.4128], ["C", 0.5, 0.5, 0.4128], ["C", 0.6667, 0.8333, 0.4128], ["C", 0.5, 1.0, 0.4128], ["C", 0.6667, 0.3333, 0.4128], ["C", 0.8333, 0.6667, 0.4128], ["C", 0.8333, 0.1667, 0.4128], ["Si", 1.0, 0.5, 0.3721], ["Si", 0.1667, 0.8333, 0.3721], ["Si", 0.0, 0.0, 0.3721], ["Si", 0.1667, 0.3333, 0.3721], ["Si", 0.3333, 0.6667, 0.3721], ["Si", 0.3333, 0.1667, 0.3721], ["Si", 0.5, 0.5, 0.3721], ["Si", 0.6667, 0.8333, 0.3721], ["Si", 0.5, 1.0, 0.3721], ["Si", 0.6667, 0.3333, 0.3721], ["Si", 0.8333, 0.6667, 0.3721], ["Si", 0.8333, 0.1667, 0.3721], ["C", 0.1667, 0.6667, 0.3586], ["C", 0.3333, 0.0, 0.3586], ["C", 0.1667, 0.1667, 0.3586], ["C", 0.3333, 0.5, 0.3586], ["C", 0.5, 0.8333, 0.3586], ["C", 0.5, 0.3333, 0.3586], ["C", 0.6667, 0.6667, 0.3586], ["C", 0.8333, 0.0, 0.3586], ["C", 0.6667, 0.1667, 0.3586], ["C", 0.8333, 0.5, 0.3586], ["C", 0.0, 0.8333, 0.3586], ["C", 0.0, 0.3333, 0.3586], ["H", 0.1667, 0.6667, 0.3356], ["H", 0.3333, 0.0, 0.3356], ["H", 0.1667, 0.1667, 0.3356], ["H", 0.3333, 0.5, 0.3356], ["H", 0.5, 0.8333, 0.3356], ["H", 0.5, 0.3333, 0.3356], ["H", 0.6667, 0.6667, 0.3356], ["H", 0.8333, 0.0, 0.3356], ["H", 0.6667, 0.1667, 0.3356], ["H", 0.8333, 0.5, 0.3356], ["H", 0.0, 0.8333, 0.3356], ["H", 0.0, 0.3333, 0.3356], ["Si", 0.0067, 0.506, 0.9981], ["Si", 0.1671, 0.8354, 0.0044], ["Si", 0.9982, 0.9962, 0.002], ["Si", 0.1671, 0.3216, 0.9978], ["Si", 0.3295, 0.6667, 0.0005], ["Si", 0.3354, 0.1638, 0.0023], ["Si", 0.4987, 0.4994, 0.999], ["Si", 0.6644, 0.8326, 0.9996], ["Si", 0.5014, 0.9934, 0.0004], ["Si", 0.6577, 0.3222, 0.9975], ["Si", 0.8353, 0.6651, 0.9985], ["Si", 0.8363, 0.1693, 0.9996], ["C", 0.1657, 0.666, 0.0154], ["C", 0.3383, 0.9997, 0.0149], ["C", 0.1672, 0.1618, 0.0146], ["C", 0.3301, 0.4966, 0.0115], ["C", 0.4985, 0.8282, 0.0142], ["C", 0.5011, 0.3346, 0.0134], ["C", 0.668, 0.6662, 0.0118], ["C", 0.8316, 0.9998, 0.0133], ["C", 0.6667, 0.1639, 0.0128], ["C", 0.8308, 0.4938, 0.0103], ["C", 0.9964, 0.8297, 0.0147], ["C", 0.0053, 0.3358, 0.0115], ["Si", 0.1663, 0.6657, 0.0549], ["Si", 0.335, 0.0002, 0.0548], ["Si", 0.1668, 0.1663, 0.0545], ["Si", 0.3321, 0.4989, 0.0532], ["Si", 0.4996, 0.8324, 0.0543], ["Si", 0.5009, 0.3342, 0.0539], ["Si", 0.6671, 0.6667, 0.0533], ["Si", 0.8324, 0.9999, 0.0539], ["Si", 0.6666, 0.1664, 0.0536], ["Si", 0.8325, 0.4982, 0.0528], ["Si", 0.9984, 0.8322, 0.0546], ["Si", 0.0017, 0.3345, 0.0531], ["C", 0.1667, 0.5, 0.0675], ["C", 0.3333, 0.8333, 0.0675], ["C", 0.1667, 1.0, 0.0675], ["C", 0.3333, 0.3333, 0.0675], ["C", 0.5, 0.6667, 0.0675], ["C", 0.5, 0.1667, 0.0675], ["C", 0.6667, 0.5, 0.0675], ["C", 0.8333, 0.8333, 0.0675], ["C", 0.6667, 1.0, 0.0675], ["C", 0.8333, 0.3333, 0.0675], ["C", 0.0, 0.6667, 0.0675], ["C", 0.0, 0.1667, 0.0675], ["Si", 0.1667, 0.5, 0.1081], ["Si", 0.3333, 0.8333, 0.1081], ["Si", 0.1667, 1.0, 0.1081], ["Si", 0.3333, 0.3333, 0.1081], ["Si", 0.5, 0.6667, 0.1081], ["Si", 0.5, 0.1667, 0.1081], ["Si", 0.6667, 0.5, 0.1081], ["Si", 0.8333, 0.8333, 0.1081], ["Si", 0.6667, 1.0, 0.1081], ["Si", 0.8333, 0.3333, 0.1081], ["Si", 0.0, 0.6667, 0.1081], ["Si", 0.0, 0.1667, 0.1081], ["C", 0.1667, 0.6667, 0.1217], ["C", 0.3333, 0.0, 0.1217], ["C", 0.1667, 0.1667, 0.1217], ["C", 0.3333, 0.5, 0.1217], ["C", 0.5, 0.8333, 0.1217], ["C", 0.5, 0.3333, 0.1217], ["C", 0.6667, 0.6667, 0.1217], ["C", 0.8333, 0.0, 0.1217], ["C", 0.6667, 0.1667, 0.1217], ["C", 0.8333, 0.5, 0.1217], ["C", 0.0, 0.8333, 0.1217], ["C", 0.0, 0.3333, 0.1217], ["Si", 0.1667, 0.6667, 0.1622], ["Si", 0.3333, 0.0, 0.1622], ["Si", 0.1667, 0.1667, 0.1622], ["Si", 0.3333, 0.5, 0.1622], ["Si", 0.5, 0.8333, 0.1622], ["Si", 0.5, 0.3333, 0.1622], ["Si", 0.6667, 0.6667, 0.1622], ["Si", 0.8333, 0.0, 0.1622], ["Si", 0.6667, 0.1667, 0.1622], ["Si", 0.8333, 0.5, 0.1622], ["Si", 0.0, 0.8333, 0.1622], ["Si", 0.0, 0.3333, 0.1622], ["C", 1.0, 0.5, 0.1756], ["C", 0.1667, 0.8333, 0.1756], ["C", 0.0, 0.0, 0.1756], ["C", 0.1667, 0.3333, 0.1756], ["C", 0.3333, 0.6667, 0.1756], ["C", 0.3333, 0.1667, 0.1756], ["C", 0.5, 0.5, 0.1756], ["C", 0.6667, 0.8333, 0.1756], ["C", 0.5, 1.0, 0.1756], ["C", 0.6667, 0.3333, 0.1756], ["C", 0.8333, 0.6667, 0.1756], ["C", 0.8333, 0.1667, 0.1756], ["Si", 1.0, 0.5, 0.2162], ["Si", 0.1667, 0.8333, 0.2162], ["Si", 0.0, 0.0, 0.2162], ["Si", 0.1667, 0.3333, 0.2162], ["Si", 0.3333, 0.6667, 0.2162], ["Si", 0.3333, 0.1667, 0.2162], ["Si", 0.5, 0.5, 0.2162], ["Si", 0.6667, 0.8333, 0.2162], ["Si", 0.5, 1.0, 0.2162], ["Si", 0.6667, 0.3333, 0.2162], ["Si", 0.8333, 0.6667, 0.2162], ["Si", 0.8333, 0.1667, 0.2162], ["C", 0.1667, 0.6667, 0.2298], ["C", 0.3333, 0.0, 0.2298], ["C", 0.1667, 0.1667, 0.2298], ["C", 0.3333, 0.5, 0.2298], ["C", 0.5, 0.8333, 0.2298], ["C", 0.5, 0.3333, 0.2298], ["C", 0.6667, 0.6667, 0.2298], ["C", 0.8333, 0.0, 0.2298], ["C", 0.6667, 0.1667, 0.2298], ["C", 0.8333, 0.5, 0.2298], ["C", 0.0, 0.8333, 0.2298], ["C", 0.0, 0.3333, 0.2298], ["H", 0.1667, 0.6667, 0.2527], ["H", 0.3333, 0.0, 0.2527], ["H", 0.1667, 0.1667, 0.2527], ["H", 0.3333, 0.5, 0.2527], ["H", 0.5, 0.8333, 0.2527], ["H", 0.5, 0.3333, 0.2527], ["H", 0.6667, 0.6667, 0.2527], ["H", 0.8333, 0.0, 0.2527], ["H", 0.6667, 0.1667, 0.2527], ["H", 0.8333, 0.5, 0.2527], ["H", 0.0, 0.8333, 0.2527], ["H", 0.0, 0.3333, 0.2527], ["O", 0.6833, 0.5262, 0.6667], ["O", 0.0958, 0.3493, 0.7187], ["O", 0.2016, 0.788, 0.9218], ["O", 0.5339, 0.7901, 0.7833], ["O", 0.7351, 0.4188, 0.8188], ["O", 0.1946, 0.8863, 0.8032], ["O", 0.2854, 0.4953, 0.6731], ["O", 0.6203, 0.2852, 0.9624], ["O", 0.9681, 0.2493, 0.8259], ["Si", 0.8318, 0.6476, 0.9293], ["Si", 0.8538, 0.1681, 0.9305], ["O", 0.8316, 0.6669, 0.6219], ["O", 0.1742, 0.0594, 0.9261], ["O", 0.3485, 0.6606, 0.8703], ["O", 0.8241, 0.5234, 0.7686], ["P", 0.6844, 0.3045, 0.8438], ["O", 0.3447, 0.1598, 0.9676], ["Si", 0.8051, 0.1144, 0.8258], ["Si", 0.135, 0.3563, 0.6841], ["O", 0.8475, 0.1868, 0.965], ["O", 0.562, 0.4755, 0.7883], ["O", 0.5902, 0.9889, 0.7112], ["P", 0.9921, 0.8086, 0.8795], ["Si", 0.6395, 0.155, 0.7054], ["Si", 0.5501, 0.8242, 0.7067], ["O", 0.3776, 0.2832, 0.7516], ["O", 0.8206, 0.2016, 0.6222], ["O", 0.2799, 0.7463, 0.7721], ["O", 0.817, 0.3757, 0.8645], ["Si", 0.4486, 0.1774, 0.7513], ["O", 0.7771, 0.0192, 0.7969], ["Si", 0.2375, 0.9578, 0.9142], ["O", 0.8728, 0.3016, 0.9126], ["O", 0.8349, 0.8187, 0.6656], ["Si", 0.6771, 0.4179, 0.7867], ["O", 0.8609, 0.525, 0.9168], ["O", 0.1663, 0.2797, 0.9631], ["O", 0.7635, 0.02, 0.6606], ["Si", 0.453, 0.4537, 0.7616], ["O", 0.7981, 0.2592, 0.7194], ["O", 0.5864, 0.2528, 0.7736], ["O", 0.9147, 0.8833, 0.8649], ["Si", 0.69, 0.1058, 0.6448], ["O", 0.143, 0.2168, 0.6714], ["O", 0.4735, 0.7977, 0.9189], ["Si", 0.3414, 0.6541, 0.659], ["O", 0.2815, 0.1407, 0.6233], ["O", 0.5444, 0.2609, 0.8566], ["O", 0.4907, 0.5005, 0.9642], ["Si", 0.3947, 0.6948, 0.7632], ["O", 0.6835, 0.8315, 0.6214], ["P", 0.1362, 0.3489, 0.8281], ["O", 0.997, 0.9966, 0.9674], ["O", 0.6492, 0.8375, 0.9644], ["Si", 0.9615, 0.382, 0.7115], ["O", 0.3333, 0.0019, 0.757], ["Si", 0.7192, 0.7112, 0.736], ["O", 0.5699, 0.5558, 0.737], ["Si", 0.0909, 0.6751, 0.6452], ["O", 0.0416, 0.5506, 0.9631], ["O", 0.6266, 0.7564, 0.878], ["O", 0.4146, 0.5361, 0.9099], ["O", 0.6957, 0.1776, 0.8286], ["Si", 0.8292, 0.6704, 0.6566], ["O", 0.7115, 0.78, 0.8235], ["Si", 0.1913, 0.5251, 0.8638], ["O", 0.0219, 0.5319, 0.6243], ["O", 0.9889, 0.5329, 0.7254], ["O", 0.1587, 0.9218, 0.8818], ["O", 0.0783, 0.5222, 0.8866], ["Si", 0.9371, 0.6274, 0.744], ["O", 0.5196, 0.5074, 0.6215], ["Si", 0.4681, 0.2055, 0.943], ["O", 0.8501, 0.6715, 0.9635], ["O", 0.7676, 0.7925, 0.7672], ["O", 0.351, 0.5255, 0.7672], ["O", 0.6713, 0.6087, 0.9214], ["O", 0.4106, 0.0646, 0.9212], ["O", 0.4151, 0.3209, 0.6607], ["O", 0.4918, 0.766, 0.6745], ["Si", 0.8173, 0.9236, 0.6433], ["O", 0.9946, 0.3794, 0.6766], ["P", 0.2221, 0.8569, 0.7742], ["O", 0.7, 0.03, 0.9229], ["Si", 0.699, 0.8437, 0.7925], ["O", 0.971, 0.6685, 0.6672], ["O", 0.6915, 0.8121, 0.7142], ["Si", 0.7528, 0.8518, 0.8553], ["O", 0.7758, 0.0133, 0.8535], ["O", 0.1765, 0.3608, 0.8616], ["O", 0.6342, 0.3387, 0.6239], ["O", 0.1703, 0.8352, 0.9698], ["Si", 0.4713, 0.6915, 0.894], ["Si", 0.565, 0.4181, 0.6437], ["O", 0.1549, 0.5095, 0.8287], ["O", 0.5091, 0.9798, 0.9651], ["Si", 0.1817, 0.7084, 0.9528], ["Si", 0.5781, 0.9083, 0.9431], ["O", 0.6506, 0.1817, 0.6707], ["O", 0.4227, 0.7291, 0.7293], ["O", 0.2031, 0.3338, 0.6228], ["O", 0.984, 0.1391, 0.9223], ["O", 0.9666, 0.0057, 0.6238], ["O", 0.352, 0.6613, 0.6241], ["O", 0.2189, 0.6956, 0.6663], ["O", 0.3144, 0.6868, 0.9654], ["O", 0.4726, 0.3294, 0.9225], ["O", 0.8494, 0.6862, 0.7249], ["Si", 0.5085, 0.4909, 0.9299], ["Si", 0.0912, 0.1237, 0.9445], ["O", 0.9541, 0.6695, 0.8662], ["O", 0.0825, 0.7763, 0.7546], ["O", 0.5437, 0.0144, 0.6248], ["O", 0.2177, 0.3135, 0.808], ["Si", 0.2572, 0.2495, 0.6448], ["Si", 0.9068, 0.4418, 0.894], ["O", 0.1549, 0.8159, 0.624], ["O", 0.9413, 0.7969, 0.9121], ["O", 0.5195, 0.186, 0.7198]]}, "definitions": "The barrier for holes is the channel's valence edge less the insulator's, and that for electrons is the insulator's conduction edge less the channel's. By our own rule, the glass's valence edge passes over one filled level for every 20 anions, which in oxides usually puts it 0.2 to 0.7 eV under the highest, and with nitrogen can put it further. Its conduction edge passes over up to as many empty levels that are spread over fewer than ten atoms.", "run_times": ["r²SCAN and HSE06 on the channel's crystal (8 atoms): 8 s on 16 vCPUs (Intel Xeon).", "melt, quench and vibrations of the glass with PET-MAD, 6 runs (116 atoms): 1,612 to 3,331 s each on 4 vCPUs (AMD EPYC, Intel Xeon).", "r²SCAN relaxation of the glass in the DFT code, 6 runs (116 atoms): 200 to 483 s each on 16 vCPUs (AMD EPYC).", "levels of the glass in the DFT code, once with HSE06 and twice with dielectric-dependent PBE0, 6 runs (116 atoms): 255 to 432 s each on 16 vCPUs (AMD EPYC, Intel Xeon).", "melt and quench of the insulator on the channel with PET-MAD, 10 runs (287 atoms): 837 to 2,538 s each on 16 vCPUs (AMD EPYC, Intel Xeon).", "r²SCAN relaxation of the stack in the DFT code, 10 runs (383 atoms): 173 to 317 s each on 16 vCPUs (AMD EPYC)."]}